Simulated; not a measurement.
{"formula": "Cu6MgOF11", "space_group": "P1", "property": "altermagnetism and spin splitting", "method": {"name": "r²SCAN+U (U = 3 eV on Cu)", "program": "dft", "known_error": "Its classing of a given order agreed with a second analysis for all 137 antiferromagnets in our tests, so it is as sure as the calculated order and structure."}, "notes": ["These values belong to the calculated collinear order, which may well not be the real one, and another order would have others.", "In the calculated order, spins are parallel out to 3.13 Å, and opposed in all of the Cu2–Cu4 pairs at 3.14 Å and in none of the Cu4–Cu5 pairs at 3.20 Å. An element's sites are numbered as they come in the structure. The real crystal's pattern can be another.", "The remaining notes are on the crystal's structure and ground state.", "In our tests on five chlorides and bromides, the gap in r²SCAN with a U was up to 1.5 eV too narrow. We have tested no fluoride, whose gap may be several eV too narrow.", "r²SCAN+U can choose the wrong magnetic order, or give one to a crystal that really has none."], "caution": "The crystal's structure or ground state is in some doubt; see the notes after the results.", "structure": {"cell": {"a": 5.128, "b": 5.589, "c": 7.836, "alpha": 91.27, "beta": 98.39, "gamma": 98.87}, "sites": [["Cu", "1a", 0, 0, 0], ["Cu", "1a", -0.0389, 0.7163, 0.4311], ["Cu", "1a", 0.2558, 0.354, 0.5172], ["Cu", "1a", 0.4256, 0.8612, 0.7418], ["Cu", "1a", 0.4664, 0.5677, 0.0876], ["Cu", "1a", 0.8966, 0.3988, 0.7506], ["Mg", "1a", 0.5645, 0.0479, 0.308], ["O", "1a", 0.1437, 0.6123, 0.6419], ["F", "1a", 0.1374, 0.3922, 0.9691], ["F", "1a", 0.2156, 0.0785, 0.3575], ["F", "1a", 0.2139, 0.1145, 0.6872], ["F", "1a", 0.3322, 0.8702, 1.0698], ["F", "1a", 0.2217, 0.5659, 0.3276], ["F", "1a", 0.6438, 0.6378, 0.8462], ["F", "1a", 0.6782, 0.8574, 0.5081], ["F", "1a", 0.6422, 0.3122, 0.1667], ["F", "1a", 0.6837, 0.3285, 0.5157], ["F", "1a", 0.7037, 0.1172, 0.8411], ["F", "1a", 0.7776, 0.8054, 0.2094]], "relaxed_in": "r²SCAN+U (U = 3 eV on Cu)", "starting_structure": "a calculated one from the Materials Project"}, "values": {"is_altermagnet": false, "largest_spin_moment_within_a_sphere_μB": 0.77}, "ground_state": {"method": "r²SCAN+U", "program": "dft", "energy_above_hull_meV_per_atom": 95, "magnetic_order": "antiferromagnetic", "kind_of_order_is_decided_in_this_method": false}, "notes_on_the_results": {"notes": ["It isn't an altermagnet, since a translation takes one spin's atoms to the other's, which makes the two spins' bands the same at every k-point. None of the orders that were searched is one.", "The remaining notes are on the crystal's structure and ground state.", "The crystal's relaxation moved far from the starting structure.", "Another structure of this formula, one from the Materials Project in space group P1 too but with its atoms arranged differently, lies 10 meV per atom below the crystal.", "The magnetic order is undecided, since the lowest states are too close to rank with confidence.", "The gap depends on the order: in r²SCAN+U and on the same k-points, another state, with a net moment of 3.0 μB per formula unit, has a gap that is 0.17 eV narrower."]}}